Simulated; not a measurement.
{"kind": "a ferroelectric domain wall in a random alloy", "material": "Al₀.₇₄₁Zn₀.₁₃₀Ti₀.₁₃₀N", "phase": "wurtzite (P6₃mc), whose non-polar parent has flat hexagonal layers. That phase is assumed, and needn't be the stable one, nor switch in practice", "condition": "on its own relaxed lattice", "wall": "180° wall on (10-10), the zigzag inversion boundary IDB*", "method": "Plane-wave PAW DFT at 0 K, with no applied field and no zero-point energy, in the DFT code, whose builds are named with the runs below. The main method is r²SCAN+rVV10, on whose forces the structures were relaxed. The periodic cell has 216 sites and two walls, and is 25 Å long. It holds one random arrangement (number 1), with the guests spread evenly over the planes, and its lattice is the single domain's, relaxed in the host's shape. The wall's energy is the mean of four walls, from two cells in which the domains have changed places, so that the alloy's local preference for either domain cancels. One wall was then put at four places, 2.7 Å apart, which climbing elastic bands join, with the wall held flat, so that all the rows of atoms in one plane reverse together. A wall that moves row by row meets lower barriers. The learned potential PET-MAD proposed starts and steps. It relaxed 6 shaken copies of each single domain, 11 of each place of the wall and several starting paths for each band, and DFT tried the lowest. A copy of a single domain in which a row had reversed wasn't counted, though in a rich alloy one can be lower. The values in r²SCAN, PBEsol, LDA and HSE06 are single points on the main method's structures, stretched as each one's lattice of the pure host is, which tend to agree better than separate relaxations would. In a rich alloy the pure host's stretch leaves the other methods under stress. The DFT code's energies are on a shifted 2×2×1 k-mesh, at a cutoff of 540 eV (510 in HSE06). Its search for lower electronic states was on for each of those points, which were closed shells, without spin.", "numerical_checks": "One arrangement in a small cell is only a sample. Along one series of AlScN the wall's energy strayed from a smooth trend by up to about 20%. Barriers hold only for the cell that is named, since in AlN eight lone defects' effects on one changed by 100% of their mean size, on average, in a cell of twice the area.", "series": ["The 180° wall on (10-10), the zigzag inversion boundary IDB*, in AlN alloyed with Zn and Ti in the ratio 1:1, in arrangement 1, changing the share of its Al that is replaced", "The 180° wall on (10-10), the zigzag inversion boundary IDB*, in AlN with about 25% of its Al replaced, in arrangement 1, changing the guests"], "lab_check": "No measured barrier or binding energy was found, nor any directly measured wall energy, so those are unchecked. The main method met five of six marks on walls' structure and gap, which were set beforehand. At GaN's (10-10) wall one domain's Ga layers lie 7.5 pm along c from the other's N layers, against a measured 8 ± 1 (7% less), and the wall expands by 4.7 pm, against 0 ± 4, which is the miss (1.7% of the planes' spacing; Labat et al., doi:10.1021/acsnano.5b03857). That plane is lower than (11-20), as is seen. The gap there is unchanged within 0.4%, where luminescence suggests a fall of 0.55% (arXiv:1607.04036). That met its mark only barely, so small changes of a gap shouldn't be trusted. In GaN with 31% Sc, the steps between facing columns are 2% larger for the metals, and 15% smaller for N, than those imaged in a film that its authors modelled at that share (arXiv:2312.08645).", "wall_energy_mJ_per_m2": {"r²SCAN+rVV10": 200, "r²SCAN": 189, "PBEsol": 189, "LDA": 202, "HSE06": 186}, "mean_barrier_of_the_three_steps_in_both_directions_mJ_per_m2": {"r²SCAN+rVV10": 387, "r²SCAN": 387, "PBEsol": 354, "LDA": 369, "HSE06": 387}, "agreement": "The methods agree on the sign of the wall's energy, and span 8% of the largest value. The methods agree on the sign of the mean barrier to one step of the wall, and span 9% of the largest value.", "frame": "The wall lies in the xy plane, with the domain A above it and B below, and a step moves it upwards, so that B grows. From the non-polar parent, A's cations are shifted against its anions towards +x, and B's towards −x, and at a 90° wall both towards +z as well. A row is a line of atoms along x.", "steps": [{"band": 1, "cations_in_the_rows_that_reverse": {"Al": 9, "Ti": 2, "Zn": 1}, "barrier_upwards_and_downwards_eV": {"r²SCAN+rVV10": [1.847, 2.33], "r²SCAN": [1.846, 2.328], "PBEsol": [1.66, 2.12], "LDA": [1.716, 2.171], "HSE06": [1.821, 2.319]}}, {"band": 2, "cations_in_the_rows_that_reverse": {"Al": 8, "Zn": 2, "Ti": 2}, "barrier_upwards_and_downwards_eV": {"r²SCAN+rVV10": [2.499, 2.32], "r²SCAN": [2.507, 2.332], "PBEsol": [2.327, 2.156], "LDA": [2.374, 2.207], "HSE06": [2.531, 2.347]}}, {"band": 3, "cations_in_the_rows_that_reverse": {"Al": 9, "Zn": 2, "Ti": 1}, "barrier_upwards_and_downwards_eV": {"r²SCAN+rVV10": [2.407, 2.321], "r²SCAN": [2.413, 2.328], "PBEsol": [2.201, 2.129], "LDA": [2.271, 2.204], "HSE06": [2.403, 2.3]}}], "in_r²SCAN+rVV10": {"lattice_Å": {"a": 3.153, "c": 5.001}, "shift_between_the_domains_as_a_share_of_the_pure_host's": 0.982, "wall's_area_in_the_cell_Å2": 94.6, "pure_host's_wall_energy_mJ_per_m2": 257, "bonds_and_charges": {"about": "An ion's neighbours are the counter-ions within 1.27 times the mean of its three shortest bonds.", "in_a_single_domain": {"Al": {"ions_by_number_of_neighbours": {"4": 80}, "shortest_mean_longest_bond_Å": [1.798, 1.894, 1.998], "least_and_most_Bader_charge": [2.49, 2.5]}, "N": {"least_and_most_Bader_charge": [-2.5, -1.77]}, "Zn": {"ions_by_number_of_neighbours": {"4": 14}, "shortest_mean_longest_bond_Å": [1.934, 2.026, 2.167], "least_and_most_Bader_charge": [1.09, 1.12]}, "Ti": {"ions_by_number_of_neighbours": {"4": 14}, "shortest_mean_longest_bond_Å": [1.817, 1.927, 2.06], "least_and_most_Bader_charge": [2.04, 2.06]}}, "within_2.9_Å_of_the_walls": {"Al": {"ions_by_number_of_neighbours": {"4": 35}, "shortest_mean_longest_bond_Å": [1.791, 1.889, 1.975], "least_and_most_Bader_charge": [2.49, 2.51]}, "N": {"least_and_most_Bader_charge": [-2.51, -1.77]}, "Zn": {"ions_by_number_of_neighbours": {"4": 6}, "shortest_mean_longest_bond_Å": [1.933, 2.036, 2.439], "least_and_most_Bader_charge": [1.08, 1.13]}, "Ti": {"ions_by_number_of_neighbours": {"4": 7}, "shortest_mean_longest_bond_Å": [1.804, 1.925, 2.001], "least_and_most_Bader_charge": [2.04, 2.07]}}}}, "gap_on_the_k-mesh,_which_misses_Γ,_in_a_single_domain_and_with_the_walls_eV": {"r²SCAN+rVV10": [1.81, 1.84], "HSE06": [2.8, 2.83]}, "structure_in_r²SCAN+rVV10": {"about": "The atoms within 2.9 Å of the plane where the domains were joined, in Å.", "cell": [[10.003, 0.0, 0.0], [0.0, 9.459, 0.0], [-0.005, 1.531, 24.623]], "atoms": ["Al -0.324 6.271 -1.839", "N 2.822 6.430 -1.798", "Al -0.299 0.019 -1.865", "N 2.743 -0.010 -1.824", "Al -0.339 3.189 -1.844", "N 2.796 3.087 -1.884", "Al 4.631 6.253 -1.813", "N 7.716 6.299 -1.857", "Ti 4.651 0.022 -1.798", "N 7.746 0.036 -1.871", "Al 4.632 3.194 -1.829", "N 7.740 3.149 -1.862", "Al 2.098 7.859 -0.970", "N 0.132 7.883 -0.918", "Al 2.104 1.632 -0.998", "N 0.227 1.586 -1.075", "Zn 2.188 4.742 -0.954", "N 0.008 4.743 -0.885", "Ti 7.296 7.891 -0.936", "N 5.321 7.867 -0.928", "Al 7.236 1.622 -0.946", "N 5.281 1.587 -0.966", "Al 7.229 4.695 -0.956", "N 5.298 4.733 -0.969", "Al 0.299 7.889 0.979", "N 2.236 7.871 0.925", "Zn 0.257 1.595 0.953", "N 2.381 1.494 0.833", "Al 0.350 4.701 0.952", "N 2.188 4.819 1.033", "Al 5.324 7.886 0.997", "N 7.262 7.928 0.994", "Al 5.360 1.605 0.973", "N 7.290 1.575 0.920", "Al 5.299 4.710 0.930", "N 7.261 4.720 0.935", "Ti 2.794 9.495 1.813", "N -0.267 9.364 1.914", "Zn 2.867 3.175 1.824", "N -0.289 3.240 1.893", "Al 2.839 6.299 1.804", "N -0.278 6.317 1.870", "Al 7.883 9.534 1.885", "N 4.772 9.458 1.820", "Al 7.859 3.137 1.855", "N 4.850 3.157 1.739", "Ti 7.817 6.272 1.880", "N 4.764 6.320 1.819"]}, "run_times": ["r²SCAN+rVV10 relaxation of the unit cell, with starts or steps proposed by the learned potential PET-MAD, and its Berry phases (4 atoms): 26 s on 8 vCPUs (AMD EPYC).", "r²SCAN+rVV10 relaxations and elastic bands of a clean wall in the DFT code, with starts or steps proposed by the learned potential PET-MAD (36 atoms): 259 s on 8 vCPUs (AMD EPYC).", "r²SCAN+rVV10 single points, with a search for lower electronic states (36 atoms): 39 s on 8 vCPUs (AMD EPYC).", "r²SCAN+rVV10 relaxations of the alloy's two single domains, in the DFT code, with starts or steps proposed by the learned potential PET-MAD (216 atoms): 503 s on 16 vCPUs (Intel Xeon 6975P-C).", "r²SCAN+rVV10 relaxations of the alloy with the wall at one place, in the DFT code, with starts or steps proposed by the learned potential PET-MAD, 5 runs (216 atoms): 239 to 572 s each on 16 vCPUs (AMD EPYC, Intel Xeon).", "r²SCAN+rVV10 elastic bands of one step of the wall, in the DFT code, with starts or steps proposed by the learned potential PET-MAD, 3 runs (216 atoms): 1,184 to 3,863 s each on 16 vCPUs (AMD EPYC, Intel Xeon).", "r²SCAN+rVV10 single points, with a search for lower electronic states (216 atoms): 1,642 s on 16 vCPUs (Intel Xeon).", "r²SCAN relaxation of the unit cell, with starts or steps proposed by the learned potential PET-MAD, and its Berry phases (4 atoms): 22 s on 8 vCPUs (AMD EPYC).", "r²SCAN single points, with a search for lower electronic states (216 atoms): 1,342 s on 16 vCPUs (AMD EPYC).", "PBEsol relaxation of the unit cell, with starts or steps proposed by the learned potential PET-MAD, and its Berry phases (4 atoms): 20 s on 8 vCPUs (AMD EPYC).", "PBEsol single points, with a search for lower electronic states (216 atoms): 925 s on 16 vCPUs (Intel Xeon).", "LDA relaxation of the unit cell, with starts or steps proposed by the learned potential PET-MAD, and its Berry phases (4 atoms): 17 s on 8 vCPUs (AMD EPYC).", "LDA single points, with a search for lower electronic states (216 atoms): 355 s on 16 vCPUs (Intel Xeon).", "HSE06 relaxation of the unit cell, with starts or steps proposed by the learned potential PET-MAD (4 atoms): 19 s on 8 vCPUs (AMD EPYC).", "HSE06 single points, with a search for lower electronic states (216 atoms): 165 s on one H100."]}